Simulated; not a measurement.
{"formula": "AgPt2S3", "space_group": "P-3m1", "property": "electric field gradients and quadrupole couplings", "method": {"name": "r²SCAN", "program": "dft", "known_error": "In our tests on 74 crystals, 83 quadrupole couplings of various elements lay typically 10% from the measured ones, and within 25% four times in five, though small ones can be far off."}, "notes": ["The gradients are for atoms at rest. Vzz is the tensor's principal value of largest size. A coupling is the size of eQVzz/h, for the isotope's tabulated quadrupole moment Q (Stone, IAEA, INDC(NDS)-0833, 2021). A site's number counts its element's sites in the structure's order.", "Spin–orbit coupling is left out, which can move the gradients at and beside Pt. In our tests it moved some heavy elements' by next to nothing, and Bi's in Bi₂Se₃ by over half.", "The remaining notes are on the crystal's structure and ground state.", "r²SCAN puts Cu's and Ag's filled d levels too high, so such a compound's gap is typically 0.6 to 1.1 eV too narrow, and can close."], "caution": "Some of these results are doubtful; see the notes after them.", "structure": {"cell": {"a": 7.096, "c": 5.154}, "sites": [["Ag", "2d", "1/3", "2/3", 0.3771], ["Pt", "1a", 0, 0, 0], ["Pt", "3e", 0.5, 0, 0], ["S", "6i", 0.1727, 0.8273, 0.7713]], "relaxed_in": "r²SCAN", "starting_structure": "a guess, made by putting other elements into a structure that a learned potential had relaxed, and scaling its cell"}, "values": {"sites": {"Ag": {"Vzz_1e21_V_per_m2": -2.4, "asymmetry": 0.0}, "Pt1": {"Vzz_1e21_V_per_m2": null}, "Pt2": {"Vzz_1e21_V_per_m2": null}, "S": {"Vzz_1e21_V_per_m2": -6.27, "asymmetry": 0.64, "Vzz_axis": "at 52° to its shortest bond (to Pt)", "isotope": "33S", "quadrupole_coupling_size_MHz": 10.5, "highest_NQR_line_MHz": 5.62}}}, "ground_state": {"method": "r²SCAN", "program": "dft", "energy_above_hull_meV_per_atom": 0, "magnetic_order": "none"}, "notes_on_the_results": {"notes": ["In 10²¹ V/m², Vzz comes out as +10.0 (asymmetry 0.00) at Pt1 and +22.4 (asymmetry 0.23) at Pt2. That isn't given as a value, since it's what is left of large parts that cancel, on which our codes have disagreed.", "By Löwdin's projections, S's p orbital along the axis of Vzz holds 1.59 electrons, and the two across it 1.45 each on average. These counts move charge from anions to cations, so they compare only between sites with like neighbours, and to about 0.03 electron. In our tests an imbalance of under 0.2 electron followed the gradient poorly."]}, "run_times": {"this_property": ["r²SCAN single point with electric field gradients (12 atoms, 189 k-points): 13 s on 4 vCPUs (AMD EPYC).", "r²SCAN single point (12 atoms, 189 k-points): 11 s on 4 vCPUs (AMD EPYC).", "Together these used 96 vCPU-seconds."]}}